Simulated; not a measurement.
{"material": "amorphous SiO₂/largely crystalline HfO₂ with an oxide layer of Be", "family": "dipole layers between amorphous silica and largely crystalline hafnia", "design": {"dopant": "Be", "codopant": null, "share": 50}, "added_cations_1e14_per_cm2": {"Be": 7.26}, "method": "Learned potentials made this structure. NEP89 quenched the two films, and PET-MAD relaxed them, and then, with every mass set to 25 u, melted the middle of the stack at 5000 K, held it at 3200 K for 4.5 ps, cooled it to 1400 K in 9 ps and then to 100 K, and relaxed it. r²SCAN at 500 eV (PAW, Γ point, dipole correction) then relaxed it for up to 12 steps, towards 0.12 eV/Å. Atoms tagged 0 stayed where the potentials put them, and those tagged 2 moved as one body. The undoped stacks' and crystalline oxides' values were calculated beforehand in the DFT code, with the same PAW files. A threshold shift is the vacuum step of a blank, which is the same stack with a layer of HfO₂, less this stack's.", "check_against_measurements": "This method missed its check: for six elements, differences between mean shifts were 0.32 V off, where 0.25 was allowed and predicting no change gives 0.44. That supports a large change's direction, and not its size. The other quantities are unchecked. No measured shift was compared for Be.", "limits": "There is no silicon channel, gate metal or fixed charge, and the layer was put at the interface by hand. The potentials have no explicit long-range electrostatics. PET-MAD's energies favour large dipoles more than r²SCAN's do, so it probably exaggerates differences between layers. The slab's free faces can set its gap. The melt's height is fixed by an assumed volume for each oxide, which the added thickness mostly repeats.", "note": "This is one small glass. Its step scatters from glass to glass by 0.6 to 1.2 V, depending on the layer, so only the mean of many is a prediction. A state's shares are as the DFT code divides it among the atoms, and another division would give other shares.", "zero_of_the_shifts": "The blank only adds HfO₂ to HfO₂, which should shift nothing, yet its vacuum step lies 0.26 ± 0.05 V from that of the stack with no layer, for an unknown cause. So the zero of these shifts is unsure by about that much, and those from the blank were mostly more negative than the measured ones.", "threshold_shift_of_all_cells_V": {"mean": 0.151, "standard_error": 0.078, "cells": 127, "mean_from_the_stack_with_no_layer": 0.411}, "r2SCAN": {"vacuum_step_hafnia_less_silica_eV": -1.807, "slab_gap_eV": 4.166, "highest_filled_state_shares": {"O": 0.93, "Si": 0.04, "Hf": 0.0, "Be": 0.02}, "lowest_empty_state_shares": {"O": 0.4, "Si": 0.0, "Hf": 0.6, "Be": 0.0}, "threshold_shift_V": 0.384, "largest_force_left_eV_per_angstrom": 0.604, "dopants": {"Be": {"effective_coordination_number": 3.07, "oxygen_bond_angstrom": 1.579, "share_of_its_oxygens_on_Si": 0.55, "share_of_its_oxygens_on_Hf": 0.55}}, "Si_O_Si_bridges": 40, "oxygens_on_one_Si": 16, "O_O_bonds": 0}, "structure_from_the_learned_potentials": {"cell_angstrom": [10.5, 10.5, 28.0], "elements": "O O Si O O O O O O Si Si O Si Si Si O O O Si O O O Si O O O Si Si O O Si O O O Si O Si O O Si O O O O O Si O Si O Si Si O O Si Si Si O O O O O Si O O O O Si Si O O O O Hf Hf O Hf O O Hf O Hf O O Hf Hf O Hf O Hf O O O O O O Hf O O O O O Hf O Hf O O Hf Hf O O Hf O O O O O O O O O Hf O O O O Hf O O Hf Hf Hf O O Hf O Hf Hf O O O O O Hf O Be O O O Be Be O O O O Be Be Be O Be Be", "tags": "1000010001111101010001000001111010010001110111011001110010010001001010101112121211112221212222111111221111212121222121221211221211112222222211221111111111111111", "positions_angstrom": [[5.359, 4.453, 10.384], [2.27, 1.735, 8.609], [4.449, 5.534, 6.411], [8.019, 7.15, 5.419], [8.524, 3.012, 6.643], [0.987, 4.26, 10.483], [5.318, 6.712, 5.67], [0.569, 9.319, 8.859], [6.514, 10.289, 7.909], [2.841, 0.75, 9.782], [0.333, 7.495, 12.37], [6.004, 8.816, 10.155], [0.503, 1.176, 11.833], [2.098, 8.183, 14.463], [6.81, 8.898, 8.726], [8.146, 2.452, 12.786], [5.598, 1.404, 6.046], [8.348, 9.033, 9.332], [6.651, 0.181, 6.311], [6.735, 7.722, 7.616], [9.37, 0.597, 8.062], [3.421, 1.12, 13.056], [8.494, 4.187, 7.756], [1.124, 5.967, 8.534], [9.398, 8.479, 7.11], [2.342, 7.92, 7.388], [1.857, 1.486, 7.021], [10.046, 3.578, 10.319], [4.213, 1.272, 10.474], [8.386, 7.086, 14.82], [8.492, 4.002, 12.744], [7.057, 4.287, 8.456], [4.497, 5.768, 12.601], [2.818, 5.676, 6.317], [5.484, 4.293, 8.801], [3.548, 3.418, 11.864], [4.62, 2.615, 6.544], [8.17, 0.663, 5.874], [8.886, 5.684, 7.34], [6.213, 9.084, 11.786], [1.61, 8.371, 12.919], [6.032, 6.782, 14.76], [1.88, 10.378, 6.789], [9.415, 8.188, 12.218], [10.156, 2.06, 10.783], [1.508, 5.732, 10.093], [4.791, 5.529, 8.006], [4.113, 4.871, 11.35], [7.413, 10.246, 12.086], [1.972, 9.331, 8.022], [1.638, 6.504, 7.068], [5.748, 1.993, 12.572], [10.051, 0.12, 12.48], [7.272, 6.772, 13.65], [9.27, 1.555, 6.739], [6.573, 7.714, 5.997], [0.778, 6.87, 10.942], [0.367, 1.914, 6.462], [4.869, 4.063, 5.811], [7.489, 5.217, 13.182], [4.868, 2.918, 8.145], [9.285, 6.987, 6.457], [3.149, 9.836, 9.014], [9.016, 4.404, 11.266], [9.59, 3.572, 8.784], [6.321, 9.27, 5.524], [4.264, 1.964, 11.936], [9.541, 9.507, 8.366], [0.279, 6.377, 13.556], [3.066, 2.214, 6.224], [3.088, 5.674, 10.387], [0.346, 6.641, 6.066], [4.667, 4.532, 18.353], [6.834, 6.642, 16.734], [10.373, 8.43, 18.658], [3.114, 0.679, 21.044], [6.647, 0.163, 18.894], [8.364, 9.771, 20.565], [4.766, 9.475, 18.459], [6.613, 7.366, 22.579], [9.868, 1.603, 17.24], [9.666, 4.054, 13.937], [2.797, 3.456, 17.922], [6.574, 1.314, 16.927], [10.114, 5.926, 21.055], [3.11, 4.552, 22.529], [8.367, 3.262, 22.152], [2.962, 9.634, 14.647], [4.865, 8.514, 22.15], [10.06, 0.381, 18.93], [1.365, 7.043, 20.763], [4.863, 1.797, 20.759], [4.864, 7.045, 20.761], [3.112, 9.803, 22.512], [1.017, 8.644, 15.609], [8.418, 9.44, 18.456], [10.217, 2.065, 15.461], [2.882, 6.835, 14.799], [4.778, 0.221, 16.881], [8.47, 7.567, 17.596], [10.112, 7.365, 22.578], [3.114, 5.926, 21.056], [3.106, 0.53, 18.943], [1.353, 4.796, 18.299], [1.443, 0.402, 16.931], [10.392, 3.32, 18.255], [6.613, 5.929, 21.052], [3.308, 1.691, 17.096], [10.118, 2.112, 22.572], [8.031, 2.545, 17.731], [8.364, 8.516, 22.15], [2.674, 2.073, 15.344], [8.369, 4.521, 20.572], [1.368, 1.796, 20.753], [1.36, 9.768, 20.565], [6.116, 8.231, 17.74], [6.616, 9.808, 22.522], [4.829, 3.709, 14.522], [4.869, 9.769, 20.566], [10.119, 4.555, 22.53], [1.486, 9.576, 18.51], [3.114, 2.109, 22.579], [8.332, 5.146, 16.603], [10.027, 5.791, 18.937], [4.86, 4.519, 20.573], [4.863, 3.262, 22.154], [6.66, 5.387, 18.742], [6.614, 4.555, 22.524], [9.893, 5.709, 15.141], [4.409, 5.577, 14.578], [8.505, 4.332, 18.417], [3.088, 5.721, 18.957], [8.363, 7.045, 20.761], [10.116, 0.677, 21.046], [6.614, 2.115, 22.575], [1.364, 8.512, 22.15], [6.614, 0.68, 21.047], [3.116, 7.363, 22.581], [10.113, 9.806, 22.52], [8.365, 1.796, 20.759], [0.736, 5.596, 16.588], [5.187, 2.698, 17.64], [1.367, 3.261, 22.151], [1.364, 4.517, 20.57], [8.969, 9.631, 12.218], [6.836, 7.722, 12.449], [3.067, 8.482, 18.245], [5.008, 5.589, 16.721], [1.713, 10.011, 15.661], [3.819, 10.138, 13.411], [1.004, 2.129, 13.122], [4.875, 9.496, 12.545], [8.39, 0.121, 16.873], [6.51, 1.68, 15.075], [5.697, 2.544, 14.146], [7.181, 1.31, 12.497], [10.364, 2.633, 14.117], [1.769, 0.611, 10.985], [9.794, 7.134, 18.191], [2.359, 1.891, 13.904]]}, "structure_after_r2SCAN": {"cell_angstrom": [10.5, 10.5, 28.0], "elements": "O O Si O O O O O O Si Si O Si Si Si O O O Si O O O Si O O O Si Si O O Si O O O Si O Si O O Si O O O O O Si O Si O Si Si O O Si Si Si O O O O O Si O O O O Si Si O O O O Hf Hf O Hf O O Hf O Hf O O Hf Hf O Hf O Hf O O O O O O Hf O O O O O Hf O Hf O O Hf Hf O O Hf O O O O O O O O O Hf O O O O Hf O O Hf Hf Hf O O Hf O Hf Hf O O O O O Hf O Be O O O Be Be O O O O Be Be Be O Be Be", "tags": "1000010001111101010001000001111010010001110111011001110010010001001010101112121211112221212222111111221111212121222121221211221211112222222211221111111111111111", "positions_angstrom": [[5.305, 4.427, 10.386], [2.27, 1.735, 8.609], [4.449, 5.534, 6.411], [8.019, 7.15, 5.419], [8.524, 3.012, 6.643], [0.905, 4.235, 10.528], [5.318, 6.712, 5.67], [0.569, 9.319, 8.859], [6.514, 10.289, 7.909], [2.86, 0.738, 9.752], [0.088, 7.25, 12.435], [5.972, 8.712, 10.111], [0.401, 0.943, 11.625], [1.953, 8.048, 14.602], [6.81, 8.898, 8.726], [8.21, 2.072, 12.819], [5.598, 1.404, 6.046], [8.342, 9.041, 9.341], [6.651, 0.181, 6.311], [6.735, 7.722, 7.616], [9.37, 0.597, 8.062], [3.348, 0.969, 12.984], [8.494, 4.187, 7.756], [1.124, 5.967, 8.534], [9.398, 8.479, 7.11], [2.342, 7.92, 7.388], [1.857, 1.486, 7.021], [10.009, 3.488, 10.312], [4.243, 1.21, 10.445], [8.119, 6.729, 14.703], [8.384, 3.691, 12.767], [7.057, 4.287, 8.456], [4.35, 5.56, 12.656], [2.818, 5.676, 6.317], [5.484, 4.293, 8.801], [3.454, 3.286, 11.777], [4.62, 2.615, 6.544], [8.17, 0.663, 5.874], [8.886, 5.684, 7.34], [6.075, 8.861, 11.749], [1.228, 8.167, 13.149], [5.79, 6.423, 14.678], [1.88, 10.378, 6.789], [9.135, 7.889, 12.306], [10.165, 1.942, 10.612], [1.422, 5.706, 10.104], [4.791, 5.529, 8.006], [4.013, 4.759, 11.323], [7.259, 9.989, 12.163], [1.972, 9.331, 8.022], [1.638, 6.504, 7.068], [5.69, 1.901, 12.589], [9.935, -0.239, 11.95], [6.995, 6.423, 13.533], [9.27, 1.555, 6.739], [6.573, 7.714, 5.997], [0.663, 6.816, 10.978], [0.367, 1.914, 6.462], [4.869, 4.063, 5.811], [7.274, 4.838, 13.136], [4.868, 2.918, 8.145], [9.285, 6.987, 6.457], [3.149, 9.836, 9.014], [8.917, 4.145, 11.318], [9.59, 3.572, 8.784], [6.321, 9.27, 5.524], [4.209, 1.861, 11.917], [9.541, 9.507, 8.366], [0.002, 6.006, 13.483], [3.066, 2.214, 6.224], [3.003, 5.623, 10.41], [0.346, 6.641, 6.066], [4.497, 4.098, 18.192], [6.692, 6.214, 16.6], [10.235, 7.875, 18.452], [2.923, 0.11, 20.859], [6.439, -0.288, 18.756], [8.173, 9.202, 20.38], [4.617, 9.016, 18.286], [6.421, 6.797, 22.394], [9.7, 1.07, 17.084], [9.501, 3.677, 14.005], [2.615, 3.111, 17.574], [6.428, 0.856, 16.832], [9.922, 5.358, 20.87], [2.919, 3.983, 22.344], [8.176, 2.693, 21.967], [2.916, 9.382, 14.535], [4.674, 7.944, 21.965], [9.833, -0.167, 18.765], [1.174, 6.474, 20.578], [4.671, 1.228, 20.574], [4.673, 6.476, 20.576], [2.92, 9.234, 22.327], [1.043, 8.687, 15.822], [8.206, 8.816, 18.268], [9.772, 1.259, 15.2], [2.604, 6.599, 14.879], [4.633, -0.212, 16.714], [8.444, 6.984, 17.302], [9.921, 6.796, 22.393], [2.923, 5.357, 20.871], [3.011, 0.044, 18.765], [1.151, 4.355, 18.153], [1.218, 0.255, 17.048], [10.241, 2.897, 17.871], [6.422, 5.36, 20.868], [3.158, 1.263, 17.052], [9.926, 1.543, 22.387], [7.868, 2.039, 17.673], [8.173, 7.947, 21.965], [2.278, 1.229, 15.257], [8.178, 3.952, 20.388], [1.177, 1.227, 20.568], [1.168, 9.199, 20.38], [6.173, 7.82, 17.725], [6.425, 9.239, 22.337], [4.376, 3.373, 14.554], [4.678, 9.2, 20.381], [9.927, 3.986, 22.345], [1.279, 9.061, 18.215], [2.923, 1.54, 22.394], [8.032, 4.623, 16.404], [9.817, 5.257, 18.804], [4.668, 3.95, 20.388], [4.672, 2.693, 21.969], [6.483, 4.908, 18.595], [6.423, 3.986, 22.339], [9.608, 5.403, 15.086], [4.1, 5.3, 14.605], [8.311, 3.856, 18.244], [2.892, 5.229, 18.8], [8.171, 6.476, 20.576], [9.925, 0.108, 20.861], [6.423, 1.546, 22.39], [1.173, 7.943, 21.965], [6.423, 0.111, 20.862], [2.925, 6.794, 22.396], [9.922, 9.237, 22.336], [8.174, 1.227, 20.574], [0.367, 5.548, 16.651], [5.01, 2.255, 17.572], [1.175, 2.692, 21.966], [1.173, 3.948, 20.385], [8.784, 9.347, 12.085], [6.574, 7.415, 12.357], [2.94, 8.024, 18.054], [4.809, 5.26, 16.628], [1.652, 10.202, 15.514], [3.701, 9.94, 13.314], [0.736, 1.746, 13.049], [4.722, 9.305, 12.432], [8.138, -0.421, 16.751], [6.329, 1.45, 15.008], [5.43, 2.333, 14.187], [7.057, 1.042, 12.63], [9.851, 2.031, 13.927], [1.786, 0.517, 10.925], [9.854, 6.545, 17.798], [2.104, 1.504, 13.766]]}, "run_times": ["melt and quench of 2 cells with the learned potential PET-MAD, 64 runs (160 atoms): 2,552 to 5,423 s each on 4 vCPUs (AMD EPYC, Intel Xeon).", "r²SCAN relaxation, 127 runs (160 atoms): 100 to 763 s each on 16 vCPUs (AMD EPYC, Intel Xeon).", "HSE06 single point, 4 runs (160 atoms): 381 to 795 s each on 16 vCPUs (AMD EPYC, Intel Xeon)."]}